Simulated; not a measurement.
{"formula": "Li2MgW2O8", "space_group": "P-1", "property": "Bader charges", "method": {"name": "r²SCAN, with Bader's analysis of the density", "program": "our DFT code", "known_error": "In our tests on over 100 crystals, our DFT code's and VASP's mean charges of an element differed by 0.01 e in the median, and by about 0.3 e at most, in perchlorates, where our DFT code's match a calculation with all the electrons."}, "notes": ["Sites are numbered by element in the order of the structure's list, and are given only where an element's atoms differ by 0.05 e or more.", "A Bader charge is not an oxidation state: in a salt it's usually smaller, and in an alloy it also counts how the atoms share the space.", "Our own script averages the atoms' charges, and gives any maximum of the density on a bond between two like atoms of a non-metal or metalloid to those atoms.", "The values leave out spin–orbit coupling.", "The remaining notes are on the crystal's structure and ground state.", "In a wide-gap oxide of Ti, V, Nb, Ta, Mo or W, the gap in r²SCAN is typically 0 to 15% below the measured edge of absorption, by our tests."], "values": {"mean_charges_e": {"Li": 0.91, "Mg": 1.78, "W": 3.1, "O": -1.22}, "charges_of_unlike_sites_e": {"O1": -1.16, "O2": -1.3, "O3": -1.21, "O4": -1.23}, "mean_basin_volumes_Å3": {"Li": 3.0, "Mg": 4.7, "W": 9.0, "O": 13.4}}, "structure": {"cell": {"a": 4.92, "b": 5.618, "c": 5.861, "alpha": 108.92, "beta": 91.62, "gamma": 115.59}, "sites": [["Li", "2i", 0.4712, 0.9309, 0.2563], ["Mg", "1a", 0, 0, 0], ["W", "2i", 0.2351, 0.465, 0.6667], ["O", "2i", 0.013, 0.7512, 0.1899], ["O", "2i", 0.0502, 0.7214, 0.6675], ["O", "2i", 0.4536, 0.2751, 0.5432], ["O", "2i", 0.4689, 0.2414, 0.0792]], "relaxed_in": "r²SCAN", "starting_structure": "a calculated one from the Open Quantum Materials Database"}, "ground_state": {"method": "r²SCAN", "program": "our DFT code", "energy_above_hull_meV_per_atom": 0, "magnetic_order": "none"}, "run_times": {"this_property": ["Our DFT code, r²SCAN single point with Bader charges (13 atoms, 336 k-points): 15 s on 16 vCPUs (Intel Xeon)."]}}